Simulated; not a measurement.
{"formula": "AuCrGeSe3", "space_group": "Cmcm", "property": "refractive index and optical absorption", "method": {"name": "r²SCAN by independent particles, moved to HSE06's gap, without excitons, local fields, phonons or spin–orbit coupling", "program": "dft", "known_error": "We have no test on magnets, and in our tests on 54 other crystals with direct gaps over 1.2 eV, it missed the refractive index measured below the gap by 3% on average."}, "notes": ["In a magnet one shift for all transitions is crude, and those within an ion's own shell, which colour many such crystals, are missing. If p, d or f levels of Au form a band edge, spin–orbit coupling mixes them, which can brighten a weak or forbidden transition, though not one that parity forbids, and can shrink the spread between polarisations.", "HSE06 can open a false gap in a magnetic chalcogenide, pnictide or intermetallic compound of V, Cr, Fe, Co or Ni that is really a metal, or make a real gap far too wide: in one of our tests three times the measured one.", "The onsets share the error of HSE06's gap. In our tests on 44 magnetic insulators of 3d metals, HSE06 missed the measured gap, mostly an edge of absorption, by 0.7 eV on average, and was usually too wide.", "The remaining notes are on the crystal's structure and ground state.", "r²SCAN can choose the wrong magnetic order, or give one to a crystal that really has none."], "caution": "The crystal's structure or ground state is in some doubt; see the notes after the results.", "values": {"refractive_index_at_long_wavelengths": 3.96, "electronic_permittivity": 15.7, "refractive_index_at_589_nm": 4.81, "refractive_index_at_589_nm_by_polarisation": {"along a": 4.84, "along b": 4.56, "along c": 5.05}, "birefringence_at_long_wavelengths": 0.499, "birefringence_at_589_nm": 0.493, "abbe_number": null, "onset_of_direct_absorption_at_1_per_μm_eV": 1.17, "onset_above_band_gap_eV": 0.34, "onset_of_direct_absorption_at_10_per_μm_eV": 1.57, "direct_absorption_at_589_nm_per_μm": 29, "efficiency_of_an_ideal_solar_cell_0.5_μm_thick_by_direct_absorption_percent": 20.8}, "structure": {"cell": {"a": 3.75, "b": 13.601, "c": 10.141}, "sites": [["Au", "4c", 0, 0.3287, 0.25], ["Cr", "4a", 0, 0, 0], ["Ge", "4c", 0, 0.6811, 0.25], ["Se", "4c", 0, 0.0467, 0.25], ["Se", "8f", 0, 0.3736, 0.0152]], "relaxed_in": "r²SCAN", "starting_structure": "a calculated one from the Open Quantum Materials Database"}, "ground_state": {"method": "r²SCAN", "program": "dft", "energy_above_hull_meV_per_atom": 81, "magnetic_order": "antiferromagnetic"}, "notes_on_the_results": {"notes": ["Every transition is moved up by 0.45 eV, which makes the least direct gap 1.09 eV, as in HSE06. The band gap in HSE06 is 0.83 eV, and without phonons nothing is absorbed between the two.", "The transition across r²SCAN's least direct gap is weak: its Kane energy 2|p|²/m is 0.18 eV, as a mean over polarisations (0.00 along a, 0.00 along b and 0.53 along c). The first transition at that point whose mean Kane energy is 1 eV or more lies 0.87 eV higher.", "Some polarisation reaches 1 per μm at 1.15 eV, and at 1.30 eV all of them do, a spread of 0.16 eV. By axis, it is first reached at 1.30 eV along a, 1.15 eV along b and 1.17 eV along c.", "Up to 8 eV, the mean ε₂, smoothed, has a peak of 22 at 3.1 eV.", "Light of 589 nm lies above the direct gap, so the index there is the real part of a complex one, which we haven't tested and which can change fast with the wavelength. The mean index doesn't rise from 656 nm to 486, where it is 4.62 and 4.39, so it has no Abbe number.", "Sunlight (AM1.5G) offers 53.0 mA/cm² above the band gap of 0.83 eV, of which a film 500 nm thick on a mirror, with no reflection at its front, absorbs 42.0 by direct transitions. With only the radiative loss of a perfect absorber with that gap, a film's efficiency would be 20.8%.", "The remaining notes are on the crystal's structure and ground state.", "Without a U, the gap in r²SCAN of a compound with moments on an open d shell can be several times too narrow."]}, "run_times": {"this_property": ["HSE06 single point with band energies (24 atoms, 12 k-points, bands at 5 k-points, spin-polarised): 88 s on 32 vCPUs (AMD EPYC).", "PBEsol+U single point, 6 runs (24 atoms, 6 k-points, spin-polarised): 21 to 30 s each on 4 vCPUs (AMD EPYC), summing to 2.6 min.", "PBEsol+U search for the lowest filling of the orbitals (24 atoms, 6 k-points, spin-polarised, light settings): 27 s on 4 vCPUs (AMD EPYC).", "HSE06 single point with band energies (24 atoms, 12 k-points, bands at 5 k-points, spin-polarised): 7.1 min on 32 vCPUs (AMD EPYC).", "r²SCAN single point with independent-particle optics, 2 runs (24 atoms, 216 k-points, spin-polarised): 86 s (1 k-point for the optics, 55 empty bands) and 59 min (118 empty bands) on 16 vCPUs (AMD EPYC).", "Together these used 21 vCPU-hours."]}}